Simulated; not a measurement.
{"formula": "CeNiGa", "space_group": "P-62m", "property": "electric field gradients and quadrupole couplings", "method": {"name": "r²SCAN", "program": "our DFT code", "known_error": "In our tests on 74 crystals, 83 quadrupole couplings of various elements lay typically 10% from the measured ones, and within 25% four times in five, though small ones can be far off."}, "notes": ["The gradients are for atoms at rest. Vzz is the tensor's principal value of largest size. A coupling is the size of eQVzz/h, for the isotope's tabulated quadrupole moment Q (Stone, IAEA, INDC(NDS)-0833, 2021). A site's number counts its element's sites in the structure's order.", "Spin–orbit coupling is left out, which can move the gradients at and beside Ce. In our tests it moved some heavy elements' by next to nothing, and Bi's in Bi₂Se₃ by over half.", "The remaining notes are on the crystal's structure and ground state.", "r²SCAN leaves the 4f electron of trivalent Ce at the Fermi level, which can make an insulator a metal. A partly filled 4f shell has several states in r²SCAN, and a calculation can end in one that is up to 0.1 eV per atom above the lowest."], "caution": "Some of these results are doubtful; see the notes after them.", "structure": {"cell": {"a": 6.858, "c": 3.964}, "sites": [["Ce", "3f", 0.4223, 0, 0], ["Ni", "1a", 0, 0, 0], ["Ni", "2d", "1/3", "2/3", 0.5], ["Ga", "3g", 0.7653, 0, 0.5]], "relaxed_in": "r²SCAN", "starting_structure": "a calculated one from the Materials Project"}, "values": {"sites": {"Ce": {"Vzz_1e21_V_per_m2": null}, "Ni1": {"Vzz_1e21_V_per_m2": 0.41, "asymmetry": 0.0, "isotope": "61Ni", "quadrupole_coupling_size_MHz": 1.6, "highest_NQR_line_MHz": 0.801}, "Ni2": {"Vzz_1e21_V_per_m2": 9.4, "asymmetry": 0.0, "isotope": "61Ni", "quadrupole_coupling_size_MHz": 36.8, "highest_NQR_line_MHz": 18.4}, "Ga": {"Vzz_1e21_V_per_m2": -2.95, "asymmetry": 0.85, "Vzz_axis": "along c", "isotope": "69Ga", "quadrupole_coupling_size_MHz": 12.2, "highest_NQR_line_MHz": 6.8}}}, "ground_state": {"method": "r²SCAN", "program": "our DFT code", "energy_above_hull_meV_per_atom": 0, "magnetic_order": "none"}, "notes_on_the_results": {"notes": ["In 10²¹ V/m², Vzz comes out as +14.7 (asymmetry 0.54) at Ce. That isn't given as a value, since the f shell may be partly filled, and this calculation can't be relied on for which of its orbitals are filled.", "By Löwdin's projections, Ga's p orbital along the axis of Vzz holds 0.82 electrons, and the two across it 0.77 each on average. These counts move charge from anions to cations, so they compare only between sites with like neighbours, and to about 0.03 electron. In our tests an imbalance of under 0.2 electron followed the gradient poorly.", "The gradient at Ni1 and Ni2 is less sure than the known error says. In our repeats of gradients over 0.3 × 10²¹ V/m² that passed our other checks, our DFT code's and VASP's sizes differed by over a quarter at 17 of 48 sites of Ni and 12 of 44 of Ir, against 4% of all others.", "At Ni1 and Ni2, a coarser mesh of k-points may change the gradient by up to a quarter, or by 0.04 × 10²¹ V/m² where it is small.", "Where the asymmetry is near 1, Vzz's sign and axis say little."]}, "run_times": {"this_property": ["Our DFT code, r²SCAN single point with electric field gradients (9 atoms, 3,024 k-points): 61 s on 16 vCPUs (AMD EPYC).", "Our DFT code, r²SCAN single point with electric field gradients (9 atoms, 1,600 k-points): 1.9 min on 4 vCPUs (AMD EPYC).", "Our DFT code, r²SCAN single point (9 atoms, 637 k-points): 64 s on 4 vCPUs (AMD EPYC).", "Together these used 28 vCPU-minutes."]}}